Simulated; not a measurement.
{"formula": "WNi14Zn", "space_group": "P4/mmm", "property": "plasma frequency and Fermi velocity", "method": {"name": "r²SCAN", "program": "The DFT code and BoltzTraP2 26.3.1", "known_error": "In our tests on 28 metals, its plasma frequencies missed the measured ones by 13% in the median and were mostly too high, most of all in the magnets Fe and FeSn, at 1.7 and 2.6 times the measured."}, "notes": ["BoltzTraP2 interpolated the bands from 735 irreducible k-points. The sums over the Fermi surface are at 300 K, without spin–orbit coupling. The plasma frequency is Drude's, unscreened. All electrons are taken to have one mean free path λ, which isn't calculated. Correlations that make electrons heavier are left out.", "These are the figures of the magnetic order that is given, and can change much with that order.", "The remaining notes are on the crystal's structure and ground state.", "r²SCAN can give a metal moments that are too large, or that the real one lacks, and can choose the wrong order."], "values": {"plasma_frequency_eV": 3.0, "rms_fermi_velocity_1e5_m_per_s": 2.03, "resistivity_times_mean_free_path_1e-16_ohm_m2": 15.5, "lowest_plasma_frequency_eV": 2.34, "highest_plasma_frequency_eV": 3.27, "resistivity_times_mean_free_path_along_best_axis_1e-16_ohm_m2": 13.6, "resistivity_times_mean_free_path_along_worst_axis_1e-16_ohm_m2": 21.5, "spin_polarisation_of_current_percent": 38}, "structure": {"cell": {"a": 4.989, "c": 7.021}, "sites": [["W", "1a", 0, 0, 0], ["Ni", "1b", 0, 0, 0.5], ["Ni", "1d", 0.5, 0.5, 0.5], ["Ni", "2e", 0, 0.5, 0.5], ["Ni", "2f", 0, 0.5, 0], ["Ni", "8r", 0.2498, 0.2498, 0.2551], ["Zn", "1c", 0.5, 0.5, 0]], "relaxed_in": "r²SCAN", "starting_structure": "a calculated one from the Alexandria database"}, "ground_state": {"method": "r²SCAN", "program": "dft", "energy_above_hull_meV_per_atom": 41, "magnetic_order": "ferromagnetic"}, "notes_on_the_results": {"notes": ["The plasma frequency is 3.27 eV in the ab plane and 2.34 along c, with a root mean square of 3.00.", "The resistivity times λ is 13.6 × 10⁻¹⁶ Ω m² in the ab plane and 21.5 along c, with a harmonic mean of 15.5.", "The mean plasma frequency is 2.48 eV for the majority spin and 1.67 eV for the minority spin, which add in squares. In these sums the two spins have 0.12 and 0.79 states per eV and atom, with root-mean-square velocities of 4.74 and 1.22 × 10⁵ m/s. With one relaxation time, the current's spin polarisation is 38%, in favour of the majority spin."]}, "run_times": {"this_property": ["r²SCAN single point with band energies, 12 runs (16 atoms, 1,176 k-points, spin-polarised): from 78 s to 2.5 min (both of those: bands at 160 k-points) on 16 vCPUs (Intel Xeon), summing to 21 min.", "BoltzTraP2, band interpolation and Boltzmann transport, 4 runs (16 atoms, 25 bands): from 6 s (54 irreducible k-points) to 11 s (735 irreducible k-points) on 4 vCPUs, summing to 30 s.", "Together these used 5.7 vCPU-hours."]}}